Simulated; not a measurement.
{"formula": "Ni6PdO8", "space_group": "Fm-3m", "property": "effective masses", "method": {"name": "r²SCAN+U without spin–orbit coupling or phonons, as the bare bands' conductivity masses, averaged over each edge's carriers at 300 K", "program": "The DFT code and BoltzTraP2 26.3.1", "known_error": "We have no test on magnets, whose masses depend strongly on the functional and the U."}, "notes": ["The distance to the next band is the least at one k-point, among the states within 0.1 eV of the edge.", "The masses are averaged over magnetic domains.", "The moments are held in their order, which a real crystal may have lost at 300 K. Another order, even of nearly the same energy, can halve or double a heavy mass.", "These masses can depend strongly on the U, and with the same U two codes differed by a quarter in one of our tests. Real carriers in such a crystal may hop as small polarons, which are left out.", "The remaining notes are on the crystal's structure and ground state.", "In our tests on oxides of divalent Mn or Ni, the gap in r²SCAN with a U was mostly too narrow, by up to 1.8 eV.", "r²SCAN+U can choose the wrong magnetic order, or give one to a crystal that really has none."], "values": {"electron_mass_mₑ": 0.97, "electron_density_of_states_mass_mₑ": 2.0, "effective_density_of_conduction_states_at_300_K_per_cm3": 6.9e+19, "conduction_bottom_at": "X", "distance_to_the_next_conduction_band_of_its_spin_eV": 0.78, "hole_mass_mₑ": 1.4, "hole_density_of_states_mass_mₑ": 2.1, "effective_density_of_valence_states_at_300_K_per_cm3": 7.8e+19, "valence_top_at": "L", "distance_to_the_next_valence_band_of_its_spin_eV": 0.0}, "structure": {"cell": {"a": 8.391}, "sites": [["Ni", "24d", 0, 0.25, 0.25], ["Pd", "4a", 0, 0, 0], ["O", "8c", 0.25, 0.25, 0.25], ["O", "24e", 0.2373, 0, 0]], "relaxed_in": "r²SCAN+U (U = 2.4 eV on Ni)", "starting_structure": "a calculated one from the Open Quantum Materials Database"}, "ground_state": {"method": "r²SCAN+U", "program": "dft", "energy_above_hull_meV_per_atom": 1, "magnetic_order": "antiferromagnetic"}, "notes_on_the_results": {"notes": ["Two bands of one spin meet at the valence top, to within 5 meV."]}, "run_times": {"this_property": ["r²SCAN+U single point with band energies, 6 runs (15 atoms, 7×7×7 k-mesh, spin-polarised): from 11 s (bands at 44 k-points) to 42 s (bands at 320 k-points) on 16 vCPUs, summing to 3.0 min.", "BoltzTraP2, band interpolation and Boltzmann transport (15 atoms, 9 bands, 572 irreducible k-points): 27 s on 4 vCPUs (AMD EPYC).", "Together these used 49 vCPU-minutes."]}}